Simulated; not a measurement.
{"film": "amorphous In–Ga–Zn oxide (In:Ga:Zn = 2:1:1)", "defect": "one H in an oxygen vacancy", "method": "Plane-wave PAW DFT in VASP 6.6.1, with the potentials In_d, Ga_d_GW, Zn, O and H, at 450 eV, in a periodic amorphous cell of about 72 metal atoms, made self-consistent at the one k-point (¼, ¼, ¼). Each run begins with a rough one in PBEsol, which in a charged cell gives a BRMIX warning, as it starts from neutral atoms. Every run is a single point at a structure that r²SCAN relaxed in our DFT code, in a cell that a learned potential had quenched. A defect's structure is a minimum from a search about one site. It needn't be the lowest there, nor its charge the stable one. The cell has one defect for about 100 O, and a uniform background cancels any charge. Its O are matched to the perfect film's by the least movement, which also names any vacant site, and a distance from the defect is from the nearest of that site and its H. r²SCAN and LAK are meta-GGAs, and HSE06 is a screened hybrid. A shift is a core electron's binding energy, as XPS sees it, less its element's mean in the perfect cell. An initial-state shift has no hole, and is that of the depth of r²SCAN's 1s level, for the metals too. A shift with the hole comes from the cost in total energy of taking an electron from one atom's O 1s, In 3d, Ga 2p or Zn 2p shell and out of the cell, while the valence electrons relax, without spin, and the atoms and the other core electrons are held. That cost less the 1s level's depth is set against its mean over eight O, or two atoms of that metal, drawn at random from the perfect cell, and the difference is added to the initial-state shift. A defect's cell is aligned with the perfect one on the levels of the half of the atoms that lie furthest from the defect. The atoms described are any hydroxyl's O, the nearest metal to any H on metal and, where electrons are trapped, the nearby metal or pair of metals whose spheres gain most s electrons in r²SCAN. Beside an H, those must also match the metals that hold the electrons in our DFT code. If that leaves no O or no metal, the most changed one is added, which is that within 4 Å whose 1s level the defect moves most, up or down. In, Ga and Zn count as bonded to O within 2.65, 2.35 and 2.5 Å, and to H within 2.45, 2.2 and 2.25, and H to O within 1.3.", "film's_making": "The film is modelled by 8 cubic, periodic and stoichiometric cells of 171 atoms, with no surface and no hydrogen of their own. A learned potential cooled each from a melt, at 10 K/ps from 1,900 to 700 K, at no pressure. r²SCAN relaxed the cells to zero pressure, though a cube keeps a shear stress of about 1 GPa, and aged them: it put a vacancy (neutral, and +2) or a proton at each O, or a hydride beside each metal atom, relaxed, undid that and relaxed again, and kept any form that was over 0.04 eV lower with no O–O or metal–metal bond. A wider search can still find lower ones. A sputtered or ALD film isn't made so, and its structure may differ.", "known_errors": "An initial-state shift can have the wrong sign beside a defect: in our first 450 or so defects, r²SCAN's hole added 0.4 to 1.0 eV at a hydroxyl, and took 0.3 to 1.0 eV from a metal with trapped electrons, 0.2 ± 0.1 from a hydride's metal and 0.1 ± 0.2 from an O beside a vacancy. Beside a charged defect that was alone, with no free carriers, the shifts would be roughly 0.2 eV higher for each positive charge and lower for each negative one, which can be 100% of them, and that isn't added. The few drawn atoms leave the zero of the shifts with a hole unsure by about 0.04 eV, or 8% of a shift of 0.5 eV. In five defects' cells, a cutoff of 600 eV or four k-points moved r²SCAN's shifts by at most 0.01 eV, or 2% of their mean size. Between gases, such shifts were within about 5% of those of PySCF with all electrons, though each metal had only two or three gases. No larger cell was tried, and no second code has repeated a film.", "lab_check": "Against hydroxyls' measured O 1s shifts in eight crystalline hydroxides and oxyhydroxides, r²SCAN's were 14% (0.16 eV) off on average, mostly too small, which passes our bar of 25%. LAK's and HSE06's were 12% off. In amorphous InGaZnO₄, ZnGa₂O₄ and ZnAl₂O₄, seven separations of O 1s from a metal's line, less the same in that metal's own oxide, were 92% (0.23 eV) off in r²SCAN, which misses that bar, though the sources themselves scatter by 0.1 to 0.3 eV. The shifts of metal–metal bonds in GaSe and InSe had the right sign and were 33% too small, but are too few for a test. No shift at a vacancy or a hydride was checked.", "series": "XPS shifts: single H atoms in oxygen vacancies in amorphous In–Ga–Zn oxide (In:Ga:Zn = 2:1:1)", "cell": {"name": "cell 5, site 92", "atoms_with_no_defect": "In36 Ga18 Zn18 O99", "side_Å": 13.19, "film's_density_g/cm³": 6.1}, "charge": "+1", "hydrogen_is": "H on metal", "metals_about_the_vacant_site_in_the_perfect_film": "In3Ga", "atoms_within_4_Å_of_the_defect_or_described_below,_by_their_numbers_in_this_cell,_xyz_in_Å": "the vacant site: 0.29 -0.05 0.06; H 170: 0.00 0.00 0.00; Ga 41: -1.55 0.68 0.25; In 8: 0.14 -1.50 -1.26; In 31: 2.03 1.41 -1.31; O 82: -2.20 0.76 -1.44; O 81: 1.44 -0.19 -2.43; O 118: -1.29 2.27 1.02; O 120: -1.12 -2.61 -0.08; O 123: 2.00 -2.31 0.22; O 72: -2.63 -0.34 1.25; O 109: 2.05 -0.14 2.43; O 89: 1.68 2.64 0.21; In 12: 1.54 -2.18 2.29; O 99: -0.29 -1.27 3.21; O 168: 3.64 0.27 -0.70; O 110: -1.02 -1.29 -3.11; Ga 43: 3.63 -1.48 -0.26; In 30: 0.47 3.24 1.77; In 9: 0.61 0.60 3.81; O 143: 1.28 -2.92 -2.37; In 34: -3.14 -2.26 0.57; Ga 47: -2.03 2.29 -2.49", "atoms": [{"line": "O 1s of atom 123", "is": "the most changed O within 4 Å", "neighbours_(and_how_many_O_each_metal_has)": "Ga at 1.88 Å (4 O), In at 2.12 Å (5 O), In at 2.27 Å (6 O), In at 2.51 Å (5 O)", "from_the_defect_Å": 2.84, "in_the_perfect_film": "Ga at 1.84 Å (4 O), In at 2.08 Å (6 O), In at 2.13 Å (6 O)", "moved_from_there_Å": 0.29, "initial-state_shift_in_r²SCAN_eV": 0.65, "of_which_the_change_from_the_perfect_film_eV": 0.65, "shift_with_the_hole_eV": {"r²SCAN": 0.54, "LAK": 0.58, "HSE06": 0.56}}, {"line": "Ga 2p of atom 41", "is": "the nearest metal to an H on metal", "neighbours": "O at 1.78, 1.79 and 1.82 Å; H at 1.71 Å; nearest metal In at 3.14 Å", "from_the_defect_Å": 1.71, "in_the_perfect_film": "O at 1.79, 1.81, 1.84 and 1.90 Å; nearest metal In at 3.11 Å", "moved_from_there_Å": 0.14, "initial-state_shift_in_r²SCAN_eV": 0.06, "of_which_the_change_from_the_perfect_film_eV": 0.28, "shift_with_the_hole_eV": {"r²SCAN": -0.08, "LAK": -0.11, "HSE06": -0.05}}], "other_atoms_within_4_Å": {"columns": "the atom (and its neighbours), its distance from the defect in Å, its initial-state shift in r²SCAN, and the change in that from the perfect film, in eV", "rows": ["In 8 (5 O and 1 H, was 5 O) 1.96 0.45 0.32", "In 31 (4 O, was 5 O) 2.65 0.04 0.25", "O 82 (InGa2) 2.74 0.00 -0.15", "O 81 (In4) 2.75 0.71 0.30", "O 118 (InGaZn) 2.80 -0.25 0.03", "O 120 (In3, was In4) 2.84 -0.06 -0.43", "O 72 (In2Ga) 2.93 -0.11 0.04", "O 109 (In2Ga) 2.96 0.43 0.42", "O 89 (In3) 3.03 -0.27 0.25", "In 12 (5 O, was 6 O) 3.33 0.13 0.37", "O 99 (In4) 3.43 -0.21 -0.15", "O 168 (In2Ga) 3.44 0.01 0.09", "O 110 (In4) 3.52 -0.02 0.03", "Ga 43 (4 O) 3.65 0.49 0.25", "In 30 (5 O) 3.72 -0.66 -0.01", "In 9 (6 O) 3.82 0.12 0.02", "O 143 (In4) 3.89 0.04 0.06", "In 34 (6 O) 3.92 -0.39 -0.17", "Ga 47 (4 O) 3.94 -0.21 -0.12"]}, "initial-state_shifts_in_r²SCAN_of_the_cell's_98_O": {"mean_change_from_the_perfect_film_of_the_12_within_4_Å_eV": 0.1, "greatest_eV": {"here": 0.93, "at_the_same_sites_in_the_perfect_film": 0.77}, "number_over_+0.8_eV": {"here": 1, "at_the_same_sites_in_the_perfect_film": 0}}, "rough_addition_to_the_shifts_beside_the_defect_if_it_were_alone,_with_no_background_or_free_carriers,_as_a_point_charge_in_the_film's_calculated_static_permittivity_eV": 0.18, "mean_seconds_for_one_hole_on_16_vCPUs,_with_the_last_two_starting_from_r²SCAN's_orbitals": {"the start in PBEsol": 282, "r²SCAN": 427, "LAK": 508, "HSE06": 2146}, "run_times": ["r²SCAN ground state, with core levels and field gradients, in VASP, 2 runs (171 atoms): 665 to 950 s each on 16 vCPUs (AMD EPYC, Intel Xeon).", "single points with a core hole in r²SCAN, then LAK, then HSE06, in VASP, 2 runs (171 atoms): 2,935 to 3,795 s each on 16 vCPUs (AMD EPYC, Intel Xeon).", "LAK ground state, with core levels and field gradients, in VASP (171 atoms): 978 s on 16 vCPUs (Intel Xeon).", "HSE06 ground state, with core levels and field gradients, in VASP (171 atoms): 2,476 s on 16 vCPUs (Intel Xeon)."]}